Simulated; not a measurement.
{"formula": "Ti9ZnIn2", "space_group": "P4/mmm", "property": "magnetic ground state among collinear orders", "method": {"name": "r²SCAN", "program": "dft", "known_error": "On metals with no moment on V to Ni or in an f shell in our tests, it told rightly whether a magnet has a net moment or is an antiferromagnet in 4 of 7, gave moments to 7 of 18 that have no magnetic order, and made weak magnets' moments several times too large. Its competing phases and elements may have used any of our builds. Put on one zero, their energies agreed within 0.13 meV per atom in nine of ten, but about one magnetic run in fifty ended in another state."}, "notes": ["The moments are spins alone, and a site's is that within a sphere whose radius is about 0.4 of its atom's shortest bond.", "A label such as Ti1 counts that element's sites, in the structure's order.", "The polarisation is averaged over about 0.1 eV.", "r²SCAN can give a metal moments that are too large, or that the real one lacks, and can choose the wrong order."], "caution": "Some of these results are doubtful; see the notes after them.", "structure": {"cell": {"a": 4.17, "c": 12.421}, "sites": [["Ti", "1a", 0, 0, 0], ["Ti", "2e", 0, 0.5, 0.5], ["Ti", "2g", 0, 0, 0.3269], ["Ti", "4i", 0, 0.5, 0.1563], ["Zn", "1c", 0.5, 0.5, 0], ["In", "2h", 0.5, 0.5, 0.3287]], "relaxed_in": "r²SCAN", "starting_structure": "a calculated one from the Alexandria database"}, "values": {"magnetic_order": "ferromagnetic", "kind_of_order_is_decided_in_this_method": true, "net_moment_μB_per_formula_unit": 13.05, "magnetisation_T": 0.7, "site_moments_μB": {"Ti1": 1.14, "Ti2": 1.22, "Ti3": 1.19, "Ti4": 1.11, "Zn": -0.05, "In": -0.07}, "spin_polarisation_at_fermi_level_percent": 35, "list_of_orders": [{"order": "parallel spins", "energy_meV_per_magnetic_atom": 0}, {"order": "spins opposed in none of the Ti1–Ti4 pairs at 2.85 Å, none of the Ti2–Ti2 pairs at 2.95 Å and all of the Ti3–Ti4 pairs at 2.97 Å (0.4 to 1.2 μB on Ti)", "energy_meV_per_magnetic_atom": 21}, {"order": "spins opposed in half of the Ti2–Ti2 pairs at 2.95 Å (0.6 to 1.1 μB on only 5/9 of the Ti)", "energy_meV_per_magnetic_atom": 22}]}, "ground_state": {"method": "r²SCAN", "program": "dft", "energy_above_hull_meV_per_atom": 18}, "notes_on_the_results": {"notes": ["By their coarse meshes of k-points, the list's energies can be several meV off.", "This is the lowest state found from 22 collinear starts. The list's distances and energies, per Ti, are from rougher runs with fewer k-points, on the structure relaxed from parallel spins. With the two compared states relaxed and with the full k-points, the best other state (spins opposed in all of the Ti2–Ti2 pairs at 2.95 Å) lies 13.6 meV per Ti higher. The list leaves out further states, from +22 up.", "The best other state has relaxed into a structure that differs from the ground state's by a strain of up to 1.7% and shifts of up to 0.03 Å. A start with parallel spins that is relaxed from there reaches no clearly lower form."]}}